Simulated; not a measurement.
{"formula": "PtAuTeO6", "space_group": "C2/c", "property": "effective masses", "method": {"name": "r²SCAN without spin–orbit coupling or phonons, as the bare bands' conductivity masses, averaged over each edge's carriers at 300 K", "program": "The DFT code and BoltzTraP2 26.3.1", "known_error": "We have no test on magnets, whose masses depend strongly on the functional."}, "notes": ["A carrier's mass is the harmonic mean over directions.", "The distance to the next band is the least at one k-point, among the states within 0.1 eV of the edge.", "The moments are held in their order, which a real crystal may have lost at 300 K. Another order, even of nearly the same energy, can halve or double a heavy mass.", "The remaining notes are on the crystal's structure and ground state.", "r²SCAN can choose the wrong magnetic order, or give one to a crystal that really has none."], "caution": "Some of these results are doubtful; see the notes after them.", "values": {"electron_mass_mₑ": 1.7, "electron_masses_by_direction_mₑ": {"at 12° from [101]": 1.0, "at 22° from [10−1]": 2.0, "along b": 4.0}, "electron_density_of_states_mass_mₑ": 3.1, "effective_density_of_conduction_states_at_300_K_per_cm3": 1.4e+20, "distance_to_the_next_conduction_band_of_its_spin_eV": 0.01, "hole_mass_mₑ": 2.7, "hole_masses_by_direction_mₑ": {"at 26° from a": 1.7, "along [101]": 2.9, "along b": 6.3}, "hole_density_of_states_mass_mₑ": 6.1, "effective_density_of_valence_states_at_300_K_per_cm3": 3.7e+20, "distance_to_the_next_valence_band_of_its_spin_eV": 0.0}, "structure": {"cell": {"a": 5.119, "b": 9.277, "c": 9.695, "beta": 94.05}, "sites": [["Pt", "4e", 0, 0.3737, 0.25], ["Au", "4a", 0, 0, 0], ["Te", "4e", 0, 0.7033, 0.25], ["O", "8f", 0.1548, 0.4595, 0.8604], ["O", "8f", 0.1891, 0.1474, 0.8648], ["O", "8f", 0.2005, 0.2214, 0.3566]], "relaxed_in": "r²SCAN", "starting_structure": "a calculated one from the Alexandria database"}, "ground_state": {"method": "r²SCAN", "program": "dft", "energy_above_hull_meV_per_atom": 57, "magnetic_order": "antiferromagnetic", "kind_of_order_is_decided_in_this_method": false}, "notes_on_the_results": {"notes": ["The gap of these bands, 0.58 eV, is well under HSE06's, 1.75, so their edges may be other states than the real ones, or have other shapes.", "The magnetic cell is twice as large as the crystal's primitive cell. That folds the bands, so the next band can be the same one, brought from another wavevector.", "The remaining notes are on the crystal's structure and ground state.", "The crystal's relaxation began in space group P-31c with 18 atoms in the primitive cell, and didn't keep that symmetry.", "The magnetic order is undecided, since the states that were compared may fill their orbitals differently.", "Against the structure on which the magnetic orders were first compared, the lowest one's relaxation strains the crystal by up to 4.4% and shifts atoms by up to 0.39 Å.", "The ground state's band edges weren't searched for again with spin–orbit coupling, so its gap with that may be too wide.", "Without a U, the gap in r²SCAN of a compound with moments on an open d shell can be several times too narrow."]}, "run_times": {"this_property": ["r²SCAN single point with band energies, 7 runs (36 atoms, 384 k-points, spin-polarised): from 2.4 min (bands at 2 k-points) to 4.8 min (bands at 320 k-points) on 16 vCPUs (AMD EPYC), summing to 26 min.", "BoltzTraP2, band interpolation and Boltzmann transport (36 atoms, 10 bands, 679 irreducible k-points): 17 s on 4 vCPUs (Intel Xeon).", "Together these used 7.0 vCPU-hours."]}}